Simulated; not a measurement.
{"material": "amorphous Si₀.₉Zr₀.₁O₂ on GaN", "family": "amorphous insulators on GaN and silicon carbide", "design": {"channel": "GaN", "host": "Si", "guest": "Zr", "share": 0.1, "nitrogen": 0}, "what": "one periodic stack of amorphous Si₀.₉Zr₀.₁O₂ and GaN(0001), with two interfaces", "formula": "Ga120Zr4H18N120O89Si36", "method": "Quenched from the melt with the learned potential PET-MAD, and partly relaxed in r²SCAN with the channel's inner planes held. The barriers use this stack's line-up, HSE06 edges for the channel, and dielectric-dependent PBE0 edges for the vibrating glass. The channel is two mirrored halves, whose backs are capped with hydrogen and face each other across a gap.", "check_against_measurements": {"summary": "Barriers for holes were compared with 18 photoemission values from three groups, mostly of simple oxides on GaN. A change of insulator within one group's values was 0.63 eV off, against 1.03 eV for predicting no change, but among the metal oxides alone it was hardly better than predicting no change. Barriers for electrons failed the same check (1.6 eV off, no better than no change), and oxynitrides, the interface's own dipole and the other properties are unchecked.", "properties": {"barrier for holes": {"bar": "missed, with an error in a change of 0.63 eV, where 0.5 was allowed and predicting no change gives 1.03", "least_change_taken_as_resolved": "0.65 eV"}}, "failed": {"barrier for electrons": "an error in a change of 1.63 eV, against a bar of 0.50 and 1.60 for predicting no change"}}, "known_limit": "Against 12 measured cases on GaN and SiC, ten of this method's conduction edges were within about 0.8 eV, as often high as low. MgO's was about 3 eV too low, and that of an oxide of Al and Ti 1.5 eV too high. So a change in the barrier for electrons between insulators was no better than predicting none.", "caveats": ["By our own rule, a cell is partly crystallised if its cations' strongest Bragg peak is over half a perfect crystal's. Glassy ones have 0.15 to 0.4 of it, and some lie between.", "The hybrid's gaps of these glasses can miss those of real films by about 2 eV either way. Silica's is 9.9 eV against a measured 8.9 (Afanas'ev and Stesmans, 2000), and MgO's barriers on GaN are 2.3 eV for holes and 0.1 for electrons, against a measured 1.2 and 2.8 (Supardan and colleagues, 2019)."], "against_photoemission": "This very pair wasn't compared. In the check's SiO₂ on GaN, the barrier for holes is within 0.1 eV of the median of 2 series of measurements (whose values span 1.2 eV). This design may miss by another amount.", "quench_ps": 13.8, "partly_crystallised": false, "strongest_bragg_peak_of_the_cations": 0.23, "barriers_ev": {"electrons": 3.673, "holes": 2.565}, "r2scan_gap_at_one_k_point_ev": 2.37, "largest_force_left_ev_angstrom": 0.089, "structure_from_learned_potential": {"lattice_angstrom": [[9.567, 5.524, 0.0], [-9.567, 5.524, 0.0], [0.0, 0.0, 47.209]], "sites_fractional": [["Ga", 0.9997, 0.5051, 0.5954], ["Ga", 0.17, 0.8428, 0.5943], ["Ga", 0.0073, 0.0076, 0.5922], ["Ga", 0.1658, 0.3338, 0.5954], ["Ga", 0.3355, 0.6668, 0.5874], ["Ga", 0.34, 0.1765, 0.5918], ["Ga", 0.5013, 0.5056, 0.5974], ["Ga", 0.6759, 0.8515, 0.5924], ["Ga", 0.4966, 0.0017, 0.5934], ["Ga", 0.6799, 0.3353, 0.5961], ["Ga", 0.8245, 0.6646, 0.5978], ["Ga", 0.8217, 0.1593, 0.5957], ["N", 0.1701, 0.6736, 0.5818], ["N", 0.3327, 0.0044, 0.5793], ["N", 0.1726, 0.1748, 0.5792], ["N", 0.3326, 0.4996, 0.5799], ["N", 0.5003, 0.836, 0.58], ["N", 0.5146, 0.3453, 0.582], ["N", 0.6646, 0.6756, 0.5821], ["N", 0.8446, 0.0096, 0.5783], ["N", 0.6626, 0.1636, 0.5801], ["N", 0.835, 0.5073, 0.581], ["N", 0.9968, 0.8299, 0.5824], ["N", 0.9947, 0.3321, 0.5831], ["Ga", 0.1651, 0.6672, 0.539], ["Ga", 0.3332, 0.0006, 0.5387], ["Ga", 0.1673, 0.1679, 0.5387], ["Ga", 0.3334, 0.4977, 0.5387], ["Ga", 0.5014, 0.835, 0.5383], ["Ga", 0.5037, 0.3361, 0.5402], ["Ga", 0.6664, 0.6672, 0.5403], ["Ga", 0.8353, 0.002, 0.5382], ["Ga", 0.6669, 0.1671, 0.5393], ["Ga", 0.8328, 0.5012, 0.54], ["Ga", 0.9983, 0.8315, 0.5401], ["Ga", 0.9989, 0.3324, 0.5406], ["N", 0.0, 0.5, 0.5258], ["N", 0.1667, 0.8333, 0.5258], ["N", 0.0, 0.0, 0.5258], ["N", 0.1667, 0.3333, 0.5258], ["N", 0.3333, 0.6667, 0.5258], ["N", 0.3333, 0.1667, 0.5258], ["N", 0.5, 0.5, 0.5258], ["N", 0.6667, 0.8333, 0.5258], ["N", 0.5, 0.0, 0.5258], ["N", 0.6667, 0.3333, 0.5258], ["N", 0.8333, 0.6667, 0.5258], ["N", 0.8333, 0.1667, 0.5258], ["Ga", 0.0, 0.5, 0.4843], ["Ga", 0.1667, 0.8333, 0.4843], ["Ga", 0.0, 0.0, 0.4843], ["Ga", 0.1667, 0.3333, 0.4843], ["Ga", 0.3333, 0.6667, 0.4843], ["Ga", 0.3333, 0.1667, 0.4843], ["Ga", 0.5, 0.5, 0.4843], ["Ga", 0.6667, 0.8333, 0.4843], ["Ga", 0.5, 0.0, 0.4843], ["Ga", 0.6667, 0.3333, 0.4843], ["Ga", 0.8333, 0.6667, 0.4843], ["Ga", 0.8333, 0.1667, 0.4843], ["N", 0.1667, 0.6667, 0.4707], ["N", 0.3333, 1.0, 0.4707], ["N", 0.1667, 0.1667, 0.4707], ["N", 0.3333, 0.5, 0.4707], ["N", 0.5, 0.8333, 0.4707], ["N", 0.5, 0.3333, 0.4707], ["N", 0.6667, 0.6667, 0.4707], ["N", 0.8333, 1.0, 0.4707], ["N", 0.6667, 0.1667, 0.4707], ["N", 0.8333, 0.5, 0.4707], ["N", 0.0, 0.8333, 0.4707], ["N", 1.0, 0.3333, 0.4707], ["Ga", 0.1667, 0.6667, 0.4293], ["Ga", 0.3333, 1.0, 0.4293], ["Ga", 0.1667, 0.1667, 0.4293], ["Ga", 0.3333, 0.5, 0.4293], ["Ga", 0.5, 0.8333, 0.4293], ["Ga", 0.5, 0.3333, 0.4293], ["Ga", 0.6667, 0.6667, 0.4293], ["Ga", 0.8333, 1.0, 0.4293], ["Ga", 0.6667, 0.1667, 0.4293], ["Ga", 0.8333, 0.5, 0.4293], ["Ga", 0.0, 0.8333, 0.4293], ["Ga", 1.0, 0.3333, 0.4293], ["N", 0.0, 0.5, 0.4157], ["N", 0.1667, 0.8333, 0.4157], ["N", 0.0, 0.0, 0.4157], ["N", 0.1667, 0.3333, 0.4157], ["N", 0.3333, 0.6667, 0.4157], ["N", 0.3333, 0.1667, 0.4157], ["N", 0.5, 0.5, 0.4157], ["N", 0.6667, 0.8333, 0.4157], ["N", 0.5, 0.0, 0.4157], ["N", 0.6667, 0.3333, 0.4157], ["N", 0.8333, 0.6667, 0.4157], ["N", 0.8333, 0.1667, 0.4157], ["Ga", 0.0, 0.5, 0.3743], ["Ga", 0.1667, 0.8333, 0.3743], ["Ga", 0.0, 0.0, 0.3743], ["Ga", 0.1667, 0.3333, 0.3743], ["Ga", 0.3333, 0.6667, 0.3743], ["Ga", 0.3333, 0.1667, 0.3743], ["Ga", 0.5, 0.5, 0.3743], ["Ga", 0.6667, 0.8333, 0.3743], ["Ga", 0.5, 0.0, 0.3743], ["Ga", 0.6667, 0.3333, 0.3743], ["Ga", 0.8333, 0.6667, 0.3743], ["Ga", 0.8333, 0.1667, 0.3743], ["N", 0.1667, 0.6667, 0.3607], ["N", 0.3333, 1.0, 0.3607], ["N", 0.1667, 0.1667, 0.3607], ["N", 0.3333, 0.5, 0.3607], ["N", 0.5, 0.8333, 0.3607], ["N", 0.5, 0.3333, 0.3607], ["N", 0.6667, 0.6667, 0.3607], ["N", 0.8333, 1.0, 0.3607], ["N", 0.6667, 0.1667, 0.3607], ["N", 0.8333, 0.5, 0.3607], ["N", 0.0, 0.8333, 0.3607], ["N", 1.0, 0.3333, 0.3607], ["H", 0.3333, 1.0, 0.3391], ["H", 0.1667, 0.1667, 0.3391], ["H", 0.3333, 0.5, 0.3391], ["H", 0.5, 0.8333, 0.3391], ["H", 0.6667, 0.6667, 0.3391], ["H", 0.6667, 0.1667, 0.3391], ["H", 0.8333, 0.5, 0.3391], ["H", 0.0, 0.8333, 0.3391], ["H", 1.0, 0.3333, 0.3391], ["Ga", 0.9973, 0.497, 0.001], ["Ga", 0.1659, 0.8297, 0.0044], ["Ga", 0.9931, 0.9892, 1.0], ["Ga", 0.1664, 0.3297, 0.0012], ["Ga", 0.3316, 0.6649, 0.0026], ["Ga", 0.3247, 0.1585, 0.9991], ["Ga", 0.4966, 0.4917, 0.9985], ["Ga", 0.6513, 0.8184, 0.9976], ["Ga", 0.4953, 0.9986, 0.9986], ["Ga", 0.6638, 0.328, 0.9998], ["Ga", 0.8283, 0.6601, 0.0027], ["Ga", 0.8342, 0.1617, 0.9957], ["N", 0.1647, 0.6615, 0.0155], ["N", 0.3318, 0.9973, 0.0151], ["N", 0.158, 0.1572, 0.0137], ["N", 0.3358, 0.5001, 0.0139], ["N", 0.4967, 0.8341, 0.0134], ["N", 0.4932, 0.3236, 0.0133], ["N", 0.6617, 0.661, 0.0137], ["N", 0.8231, 0.9899, 0.0111], ["N", 0.6676, 0.162, 0.0114], ["N", 0.8309, 0.4953, 0.0145], ["N", 0.9967, 0.8252, 0.0149], ["N", 0.9969, 0.3285, 0.0125], ["Ga", 0.1666, 0.6657, 0.0561], ["Ga", 0.3346, 0.001, 0.0555], ["Ga", 0.1661, 0.1649, 0.0548], ["Ga", 0.3346, 0.5001, 0.0551], ["Ga", 0.5006, 0.8346, 0.0548], ["Ga", 0.4989, 0.3319, 0.0544], ["Ga", 0.6652, 0.6663, 0.0548], ["Ga", 0.8311, 0.9987, 0.0534], ["Ga", 0.6674, 0.1659, 0.0537], ["Ga", 0.833, 0.4992, 0.0554], ["Ga", 0.9994, 0.8327, 0.0559], ["Ga", 0.9991, 0.3319, 0.0543], ["N", 0.0, 0.5, 0.0686], ["N", 0.1667, 0.8333, 0.0686], ["N", 0.0, 0.0, 0.0686], ["N", 0.1667, 0.3333, 0.0686], ["N", 0.3333, 0.6667, 0.0686], ["N", 0.3333, 0.1667, 0.0686], ["N", 0.5, 0.5, 0.0686], ["N", 0.6667, 0.8333, 0.0686], ["N", 0.5, 0.0, 0.0686], ["N", 0.6667, 0.3333, 0.0686], ["N", 0.8333, 0.6667, 0.0686], ["N", 0.8333, 0.1667, 0.0686], ["Ga", 0.0, 0.5, 0.11], ["Ga", 0.1667, 0.8333, 0.11], ["Ga", 0.0, 0.0, 0.11], ["Ga", 0.1667, 0.3333, 0.11], ["Ga", 0.3333, 0.6667, 0.11], ["Ga", 0.3333, 0.1667, 0.11], ["Ga", 0.5, 0.5, 0.11], ["Ga", 0.6667, 0.8333, 0.11], ["Ga", 0.5, 0.0, 0.11], ["Ga", 0.6667, 0.3333, 0.11], ["Ga", 0.8333, 0.6667, 0.11], ["Ga", 0.8333, 0.1667, 0.11], ["N", 0.1667, 0.6667, 0.1236], ["N", 0.3333, 1.0, 0.1236], ["N", 0.1667, 0.1667, 0.1236], ["N", 0.3333, 0.5, 0.1236], ["N", 0.5, 0.8333, 0.1236], ["N", 0.5, 0.3333, 0.1236], ["N", 0.6667, 0.6667, 0.1236], ["N", 0.8333, 1.0, 0.1236], ["N", 0.6667, 0.1667, 0.1236], ["N", 0.8333, 0.5, 0.1236], ["N", 0.0, 0.8333, 0.1236], ["N", 1.0, 0.3333, 0.1236], ["Ga", 0.1667, 0.6667, 0.165], ["Ga", 0.3333, 1.0, 0.165], ["Ga", 0.1667, 0.1667, 0.165], ["Ga", 0.3333, 0.5, 0.165], ["Ga", 0.5, 0.8333, 0.165], ["Ga", 0.5, 0.3333, 0.165], ["Ga", 0.6667, 0.6667, 0.165], ["Ga", 0.8333, 1.0, 0.165], ["Ga", 0.6667, 0.1667, 0.165], ["Ga", 0.8333, 0.5, 0.165], ["Ga", 0.0, 0.8333, 0.165], ["Ga", 1.0, 0.3333, 0.165], ["N", 0.0, 0.5, 0.1786], ["N", 0.1667, 0.8333, 0.1786], ["N", 0.0, 0.0, 0.1786], ["N", 0.1667, 0.3333, 0.1786], ["N", 0.3333, 0.6667, 0.1786], ["N", 0.3333, 0.1667, 0.1786], ["N", 0.5, 0.5, 0.1786], ["N", 0.6667, 0.8333, 0.1786], ["N", 0.5, 0.0, 0.1786], ["N", 0.6667, 0.3333, 0.1786], ["N", 0.8333, 0.6667, 0.1786], ["N", 0.8333, 0.1667, 0.1786], ["Ga", 0.0, 0.5, 0.2201], ["Ga", 0.1667, 0.8333, 0.2201], ["Ga", 0.0, 0.0, 0.2201], ["Ga", 0.1667, 0.3333, 0.2201], ["Ga", 0.3333, 0.6667, 0.2201], ["Ga", 0.3333, 0.1667, 0.2201], ["Ga", 0.5, 0.5, 0.2201], ["Ga", 0.6667, 0.8333, 0.2201], ["Ga", 0.5, 0.0, 0.2201], ["Ga", 0.6667, 0.3333, 0.2201], ["Ga", 0.8333, 0.6667, 0.2201], ["Ga", 0.8333, 0.1667, 0.2201], ["N", 0.1667, 0.6667, 0.2336], ["N", 0.3333, 1.0, 0.2336], ["N", 0.1667, 0.1667, 0.2336], ["N", 0.3333, 0.5, 0.2336], ["N", 0.5, 0.8333, 0.2336], ["N", 0.5, 0.3333, 0.2336], ["N", 0.6667, 0.6667, 0.2336], ["N", 0.8333, 1.0, 0.2336], ["N", 0.6667, 0.1667, 0.2336], ["N", 0.8333, 0.5, 0.2336], ["N", 0.0, 0.8333, 0.2336], ["N", 1.0, 0.3333, 0.2336], ["H", 0.3333, 1.0, 0.2552], ["H", 0.1667, 0.1667, 0.2552], ["H", 0.3333, 0.5, 0.2552], ["H", 0.5, 0.8333, 0.2552], ["H", 0.6667, 0.6667, 0.2552], ["H", 0.6667, 0.1667, 0.2552], ["H", 0.8333, 0.5, 0.2552], ["H", 0.0, 0.8333, 0.2552], ["H", 1.0, 0.3333, 0.2552], ["O", 0.6004, 0.0983, 0.8038], ["Si", 0.3847, 0.7166, 0.6774], ["Si", 0.6702, 0.3731, 0.6914], ["O", 0.4545, 0.5084, 0.634], ["Si", 0.8115, 0.7274, 0.6614], ["Si", 0.9101, 0.2027, 0.925], ["O", 0.5112, 0.5496, 0.7735], ["O", 0.8287, 0.5012, 0.7721], ["O", 0.4972, 0.7821, 0.7642], ["Si", 0.2338, 0.3699, 0.9331], ["Zr", 0.0322, 0.1864, 0.7899], ["O", 0.3551, 0.7892, 0.862], ["O", 0.2273, 0.3377, 0.9659], ["O", 0.388, 0.0834, 0.6734], ["O", 0.576, 0.0244, 0.8861], ["O", 0.2888, 0.5229, 0.8566], ["O", 0.941, 0.9411, 0.7259], ["O", 0.7925, 0.6947, 0.6955], ["O", 0.565, 0.7384, 0.9626], ["Si", 0.6828, 0.4567, 0.8819], ["Si", 0.8975, 0.7944, 0.9431], ["O", 0.929, 0.7596, 0.8234], ["Si", 0.4247, 0.6303, 0.7794], ["Si", 0.0851, 0.9447, 0.6502], ["O", 0.4622, 0.9933, 0.9599], ["O", 0.1241, 0.268, 0.751], ["O", 0.8229, 0.4726, 0.6773], ["O", 0.3425, 0.3414, 0.8305], ["O", 0.6964, 0.3658, 0.9621], ["O", 0.6711, 0.3062, 0.8768], ["Zr", 0.9617, 0.7187, 0.7848], ["O", 0.0935, 0.4508, 0.7187], ["O", 0.0763, 0.7912, 0.8723], ["O", 0.6682, 0.7982, 0.724], ["Si", 0.4964, 0.8559, 0.8829], ["O", 0.3468, 0.0505, 0.7909], ["Si", 0.7033, 0.1163, 0.7069], ["O", 0.3545, 0.532, 0.9264], ["O", 0.8766, 0.07, 0.9038], ["O", 0.1429, 0.2497, 0.8687], ["Si", 0.6795, 0.9203, 0.6553], ["O", 0.7715, 0.3124, 0.6283], ["O", 0.0837, 0.2357, 0.6929], ["O", 0.8125, 0.249, 0.9078], ["Si", 0.7082, 0.1827, 0.881], ["O", 0.8776, 0.8637, 0.867], ["O", 0.8358, 0.0992, 0.8013], ["Si", 0.1334, 0.8026, 0.9043], ["O", 0.1676, 0.6804, 0.9155], ["O", 0.5242, 0.7857, 0.6577], ["O", 0.3046, 0.8031, 0.6694], ["O", 0.1387, 0.0181, 0.6801], ["O", 0.953, 0.3434, 0.6683], ["O", 0.701, 0.0388, 0.6775], ["O", 0.4735, 0.798, 0.9151], ["Si", 0.9987, 0.3134, 0.6984], ["Si", 0.9259, 0.4508, 0.7896], ["O", 0.3034, 0.5503, 0.6714], ["Si", 0.4003, 0.6811, 0.8463], ["O", 0.8065, 0.6999, 0.7528], ["O", 0.2588, 0.1121, 0.7425], ["O", 0.0268, 0.5385, 0.963], ["Si", 0.4068, 0.2324, 0.6608], ["Si", 0.4317, 0.2919, 0.8498], ["O", 0.7453, 0.6241, 0.6343], ["O", 0.3254, 0.166, 0.8708], ["O", 0.4715, 0.986, 0.6312], ["Si", 0.9085, 0.9475, 0.8967], ["O", 0.1126, 0.3318, 0.8186], ["O", 0.0062, 0.5499, 0.6328], ["O", 0.0799, 0.0241, 0.8995], ["Si", 0.221, 0.3659, 0.8442], ["O", 0.8638, 0.1609, 0.9575], ["Si", 0.9236, 0.7496, 0.8575], ["O", 0.815, 0.5898, 0.8674], ["Si", 0.3145, 0.4285, 0.6531], ["Si", 0.5477, 0.8325, 0.7324], ["O", 0.3325, 0.3166, 0.6744], ["Si", 0.206, 0.1745, 0.8892], ["Si", 0.7557, 0.168, 0.8175], ["O", 0.4197, 0.7452, 0.7107], ["O", 0.9663, 0.9237, 0.9639], ["Zr", 0.6346, 0.4767, 0.7582], ["O", 0.3075, 0.6738, 0.9613], ["O", 0.9952, 0.3767, 0.7708], ["O", 0.8006, 0.6456, 0.9611], ["O", 0.5528, 0.7661, 0.8636], ["O", 0.1919, 0.8212, 0.964], ["O", 0.2067, 0.9154, 0.6341], ["O", 0.8292, 0.336, 0.8122], ["Si", 0.6673, 0.4819, 0.9488], ["O", 0.2917, 0.0986, 0.9621], ["O", 0.9747, 0.7841, 0.6557], ["Si", 0.1602, 0.6664, 0.9496], ["O", 0.0338, 0.0242, 0.63], ["O", 0.5704, 0.3425, 0.6645], ["O", 0.8121, 0.8243, 0.9193], ["O", 0.5291, 0.473, 0.9612], ["O", 0.5071, 0.2349, 0.8296], ["O", 0.1079, 0.059, 0.7898], ["Si", 0.5032, 0.1687, 0.7989], ["Si", 0.8872, 0.424, 0.6513], ["O", 0.7826, 0.8586, 0.6596], ["O", 0.0029, 0.764, 0.9253], ["O", 0.27, 0.5403, 0.7647], ["O", 0.6285, 0.4369, 0.7181], ["O", 0.863, 0.2073, 0.7177], ["O", 0.2739, 0.9455, 0.9156], ["O", 0.1265, 0.8583, 0.7654], ["O", 0.0746, 0.3253, 0.9228], ["O", 0.651, 0.2261, 0.7026], ["O", 0.4151, 0.6666, 0.8125], ["Si", 0.1313, 0.4203, 0.7499], ["O", 0.2822, 0.2753, 0.9156], ["Si", 0.8069, 0.7855, 0.724], ["Si", 0.2157, 0.0252, 0.7716], ["Si", 0.3182, 0.9809, 0.949], ["O", 0.54, 0.4316, 0.867], ["O", 0.6834, 0.4926, 0.9151], ["O", 0.1776, 0.3517, 0.6334], ["Zr", 0.1192, 0.1054, 0.7143], ["Si", 0.44, 0.6869, 0.9401], ["O", 0.7689, 0.1585, 0.8514], ["Si", 0.3503, 0.9495, 0.6533], ["O", 0.5576, 0.2917, 0.7757], ["O", 0.0429, 0.6031, 0.7998], ["O", 0.3536, 0.1976, 0.6292], ["O", 0.6068, 0.9991, 0.7299], ["O", 0.7108, 0.984, 0.6231]]}, "structure_after_r2scan": {"lattice_angstrom": [[9.567, 5.524, 0.0], [-9.567, 5.524, 0.0], [0.0, 0.0, 47.209]], "sites_fractional": [["Ga", 0.9971, 0.5059, 0.5962], ["Ga", 0.1717, 0.8411, 0.5946], ["Ga", 0.0099, 0.0063, 0.5924], ["Ga", 0.167, 0.3362, 0.5961], ["Ga", 0.3388, 0.671, 0.5881], ["Ga", 0.339, 0.1755, 0.5929], ["Ga", 0.4998, 0.5039, 0.5968], ["Ga", 0.6763, 0.8506, 0.5932], ["Ga", 0.4967, 0.9988, 0.5925], ["Ga", 0.6772, 0.3356, 0.5959], ["Ga", 0.8285, 0.6712, 0.5984], ["Ga", 0.8227, 0.1561, 0.5953], ["N", 0.1699, 0.6718, 0.5821], ["N", 0.3328, 0.0046, 0.5796], ["N", 0.1728, 0.1761, 0.5798], ["N", 0.333, 0.5016, 0.5802], ["N", 0.505, 0.836, 0.5789], ["N", 0.5114, 0.3424, 0.582], ["N", 0.6651, 0.6743, 0.5825], ["N", 0.8458, 0.0067, 0.5786], ["N", 0.6637, 0.1637, 0.5805], ["N", 0.8334, 0.5091, 0.5813], ["N", 0.0003, 0.8306, 0.5819], ["N", 0.994, 0.3328, 0.5838], ["Ga", 0.1653, 0.6671, 0.5393], ["Ga", 0.3329, 0.0008, 0.5389], ["Ga", 0.1675, 0.1682, 0.5391], ["Ga", 0.3335, 0.4982, 0.539], ["Ga", 0.502, 0.8345, 0.5379], ["Ga", 0.5028, 0.3353, 0.5403], ["Ga", 0.6666, 0.6672, 0.5406], ["Ga", 0.8354, 0.0013, 0.5383], ["Ga", 0.6667, 0.167, 0.5393], ["Ga", 0.8325, 0.5018, 0.5403], ["Ga", 0.9988, 0.8315, 0.5401], ["Ga", 0.999, 0.3327, 0.5409], ["N", 0.0, 0.5, 0.5258], ["N", 0.1667, 0.8333, 0.5258], ["N", 0.0, 0.0, 0.5258], ["N", 0.1667, 0.3333, 0.5258], ["N", 0.3333, 0.6667, 0.5258], ["N", 0.3333, 0.1667, 0.5258], ["N", 0.5, 0.5, 0.5258], ["N", 0.6667, 0.8333, 0.5258], ["N", 0.5, 0.0, 0.5258], ["N", 0.6667, 0.3333, 0.5258], ["N", 0.8333, 0.6667, 0.5258], ["N", 0.8333, 0.1667, 0.5258], ["Ga", 0.0, 0.5, 0.4843], ["Ga", 0.1667, 0.8333, 0.4843], ["Ga", 0.0, 0.0, 0.4843], ["Ga", 0.1667, 0.3333, 0.4843], ["Ga", 0.3333, 0.6667, 0.4843], ["Ga", 0.3333, 0.1667, 0.4843], ["Ga", 0.5, 0.5, 0.4843], ["Ga", 0.6667, 0.8333, 0.4843], ["Ga", 0.5, 0.0, 0.4843], ["Ga", 0.6667, 0.3333, 0.4843], ["Ga", 0.8333, 0.6667, 0.4843], ["Ga", 0.8333, 0.1667, 0.4843], ["N", 0.1667, 0.6667, 0.4707], ["N", 0.3333, 1.0, 0.4707], ["N", 0.1667, 0.1667, 0.4707], ["N", 0.3333, 0.5, 0.4707], ["N", 0.5, 0.8333, 0.4707], ["N", 0.5, 0.3333, 0.4707], ["N", 0.6667, 0.6667, 0.4707], ["N", 0.8333, 1.0, 0.4707], ["N", 0.6667, 0.1667, 0.4707], ["N", 0.8333, 0.5, 0.4707], ["N", 0.0, 0.8333, 0.4707], ["N", 1.0, 0.3333, 0.4707], ["Ga", 0.1667, 0.6667, 0.4293], ["Ga", 0.3333, 1.0, 0.4293], ["Ga", 0.1667, 0.1667, 0.4293], ["Ga", 0.3333, 0.5, 0.4293], ["Ga", 0.5, 0.8333, 0.4293], ["Ga", 0.5, 0.3333, 0.4293], ["Ga", 0.6667, 0.6667, 0.4293], ["Ga", 0.8333, 1.0, 0.4293], ["Ga", 0.6667, 0.1667, 0.4293], ["Ga", 0.8333, 0.5, 0.4293], ["Ga", 0.0, 0.8333, 0.4293], ["Ga", 1.0, 0.3333, 0.4293], ["N", 0.0, 0.5, 0.4157], ["N", 0.1667, 0.8333, 0.4157], ["N", 0.0, 0.0, 0.4157], ["N", 0.1667, 0.3333, 0.4157], ["N", 0.3333, 0.6667, 0.4157], ["N", 0.3333, 0.1667, 0.4157], ["N", 0.5, 0.5, 0.4157], ["N", 0.6667, 0.8333, 0.4157], ["N", 0.5, 0.0, 0.4157], ["N", 0.6667, 0.3333, 0.4157], ["N", 0.8333, 0.6667, 0.4157], ["N", 0.8333, 0.1667, 0.4157], ["Ga", 0.0, 0.5, 0.3743], ["Ga", 0.1667, 0.8333, 0.3743], ["Ga", 0.0, 0.0, 0.3743], ["Ga", 0.1667, 0.3333, 0.3743], ["Ga", 0.3333, 0.6667, 0.3743], ["Ga", 0.3333, 0.1667, 0.3743], ["Ga", 0.5, 0.5, 0.3743], ["Ga", 0.6667, 0.8333, 0.3743], ["Ga", 0.5, 0.0, 0.3743], ["Ga", 0.6667, 0.3333, 0.3743], ["Ga", 0.8333, 0.6667, 0.3743], ["Ga", 0.8333, 0.1667, 0.3743], ["N", 0.1667, 0.6667, 0.3607], ["N", 0.3333, 1.0, 0.3607], ["N", 0.1667, 0.1667, 0.3607], ["N", 0.3333, 0.5, 0.3607], ["N", 0.5, 0.8333, 0.3607], ["N", 0.5, 0.3333, 0.3607], ["N", 0.6667, 0.6667, 0.3607], ["N", 0.8333, 1.0, 0.3607], ["N", 0.6667, 0.1667, 0.3607], ["N", 0.8333, 0.5, 0.3607], ["N", 0.0, 0.8333, 0.3607], ["N", 1.0, 0.3333, 0.3607], ["H", 0.3333, 1.0, 0.3391], ["H", 0.1667, 0.1667, 0.3391], ["H", 0.3333, 0.5, 0.3391], ["H", 0.5, 0.8333, 0.3391], ["H", 0.6667, 0.6667, 0.3391], ["H", 0.6667, 0.1667, 0.3391], ["H", 0.8333, 0.5, 0.3391], ["H", 0.0, 0.8333, 0.3391], ["H", 1.0, 0.3333, 0.3391], ["Ga", 0.9978, 0.4982, 0.0009], ["Ga", 0.1671, 0.8309, 0.0044], ["Ga", 0.9941, 0.9906, 0.9998], ["Ga", 0.1674, 0.3308, 0.0008], ["Ga", 0.3324, 0.6658, 0.0026], ["Ga", 0.3259, 0.1598, 0.999], ["Ga", 0.4975, 0.493, 0.9985], ["Ga", 0.652, 0.82, 0.9976], ["Ga", 0.4964, 0.9997, 0.9986], ["Ga", 0.6647, 0.33, 0.9995], ["Ga", 0.8294, 0.662, 0.0026], ["Ga", 0.8355, 0.1629, 0.9955], ["N", 0.1657, 0.6628, 0.0154], ["N", 0.3327, 0.9984, 0.015], ["N", 0.1594, 0.1586, 0.0135], ["N", 0.3365, 0.501, 0.0138], ["N", 0.4973, 0.8348, 0.0135], ["N", 0.4942, 0.325, 0.0132], ["N", 0.6628, 0.6626, 0.0137], ["N", 0.8242, 0.9912, 0.011], ["N", 0.6689, 0.1639, 0.0112], ["N", 0.8318, 0.497, 0.0144], ["N", 0.9977, 0.8263, 0.0148], ["N", 0.9981, 0.3298, 0.0123], ["Ga", 0.1665, 0.6658, 0.0561], ["Ga", 0.3346, 0.0011, 0.0555], ["Ga", 0.1661, 0.1651, 0.0547], ["Ga", 0.3346, 0.5002, 0.0551], ["Ga", 0.5005, 0.8347, 0.0548], ["Ga", 0.499, 0.3321, 0.0544], ["Ga", 0.6654, 0.6665, 0.0548], ["Ga", 0.8312, 0.9988, 0.0534], ["Ga", 0.6675, 0.1662, 0.0536], ["Ga", 0.8331, 0.4995, 0.0553], ["Ga", 0.9994, 0.8328, 0.0558], ["Ga", 0.9992, 0.3321, 0.0542], ["N", 0.0, 0.5, 0.0686], ["N", 0.1667, 0.8333, 0.0686], ["N", 0.0, 0.0, 0.0686], ["N", 0.1667, 0.3333, 0.0686], ["N", 0.3333, 0.6667, 0.0686], ["N", 0.3333, 0.1667, 0.0686], ["N", 0.5, 0.5, 0.0686], ["N", 0.6667, 0.8333, 0.0686], ["N", 0.5, 0.0, 0.0686], ["N", 0.6667, 0.3333, 0.0686], ["N", 0.8333, 0.6667, 0.0686], ["N", 0.8333, 0.1667, 0.0686], ["Ga", 0.0, 0.5, 0.11], ["Ga", 0.1667, 0.8333, 0.11], ["Ga", 0.0, 0.0, 0.11], ["Ga", 0.1667, 0.3333, 0.11], ["Ga", 0.3333, 0.6667, 0.11], ["Ga", 0.3333, 0.1667, 0.11], ["Ga", 0.5, 0.5, 0.11], ["Ga", 0.6667, 0.8333, 0.11], ["Ga", 0.5, 0.0, 0.11], ["Ga", 0.6667, 0.3333, 0.11], ["Ga", 0.8333, 0.6667, 0.11], ["Ga", 0.8333, 0.1667, 0.11], ["N", 0.1667, 0.6667, 0.1236], ["N", 0.3333, 1.0, 0.1236], ["N", 0.1667, 0.1667, 0.1236], ["N", 0.3333, 0.5, 0.1236], ["N", 0.5, 0.8333, 0.1236], ["N", 0.5, 0.3333, 0.1236], ["N", 0.6667, 0.6667, 0.1236], ["N", 0.8333, 1.0, 0.1236], ["N", 0.6667, 0.1667, 0.1236], ["N", 0.8333, 0.5, 0.1236], ["N", 0.0, 0.8333, 0.1236], ["N", 1.0, 0.3333, 0.1236], ["Ga", 0.1667, 0.6667, 0.165], ["Ga", 0.3333, 1.0, 0.165], ["Ga", 0.1667, 0.1667, 0.165], ["Ga", 0.3333, 0.5, 0.165], ["Ga", 0.5, 0.8333, 0.165], ["Ga", 0.5, 0.3333, 0.165], ["Ga", 0.6667, 0.6667, 0.165], ["Ga", 0.8333, 1.0, 0.165], ["Ga", 0.6667, 0.1667, 0.165], ["Ga", 0.8333, 0.5, 0.165], ["Ga", 0.0, 0.8333, 0.165], ["Ga", 1.0, 0.3333, 0.165], ["N", 0.0, 0.5, 0.1786], ["N", 0.1667, 0.8333, 0.1786], ["N", 0.0, 0.0, 0.1786], ["N", 0.1667, 0.3333, 0.1786], ["N", 0.3333, 0.6667, 0.1786], ["N", 0.3333, 0.1667, 0.1786], ["N", 0.5, 0.5, 0.1786], ["N", 0.6667, 0.8333, 0.1786], ["N", 0.5, 0.0, 0.1786], ["N", 0.6667, 0.3333, 0.1786], ["N", 0.8333, 0.6667, 0.1786], ["N", 0.8333, 0.1667, 0.1786], ["Ga", 0.0, 0.5, 0.2201], ["Ga", 0.1667, 0.8333, 0.2201], ["Ga", 0.0, 0.0, 0.2201], ["Ga", 0.1667, 0.3333, 0.2201], ["Ga", 0.3333, 0.6667, 0.2201], ["Ga", 0.3333, 0.1667, 0.2201], ["Ga", 0.5, 0.5, 0.2201], ["Ga", 0.6667, 0.8333, 0.2201], ["Ga", 0.5, 0.0, 0.2201], ["Ga", 0.6667, 0.3333, 0.2201], ["Ga", 0.8333, 0.6667, 0.2201], ["Ga", 0.8333, 0.1667, 0.2201], ["N", 0.1667, 0.6667, 0.2336], ["N", 0.3333, 1.0, 0.2336], ["N", 0.1667, 0.1667, 0.2336], ["N", 0.3333, 0.5, 0.2336], ["N", 0.5, 0.8333, 0.2336], ["N", 0.5, 0.3333, 0.2336], ["N", 0.6667, 0.6667, 0.2336], ["N", 0.8333, 1.0, 0.2336], ["N", 0.6667, 0.1667, 0.2336], ["N", 0.8333, 0.5, 0.2336], ["N", 0.0, 0.8333, 0.2336], ["N", 1.0, 0.3333, 0.2336], ["H", 0.3333, 1.0, 0.2552], ["H", 0.1667, 0.1667, 0.2552], ["H", 0.3333, 0.5, 0.2552], ["H", 0.5, 0.8333, 0.2552], ["H", 0.6667, 0.6667, 0.2552], ["H", 0.6667, 0.1667, 0.2552], ["H", 0.8333, 0.5, 0.2552], ["H", 0.0, 0.8333, 0.2552], ["H", 1.0, 0.3333, 0.2552], ["O", 0.614, 0.119, 0.8029], ["Si", 0.4094, 0.713, 0.6791], ["Si", 0.6517, 0.3776, 0.6923], ["O", 0.461, 0.4954, 0.6341], ["Si", 0.828, 0.7653, 0.6656], ["Si", 0.9118, 0.2062, 0.9248], ["O", 0.5222, 0.5685, 0.7738], ["O", 0.8431, 0.5153, 0.7711], ["O", 0.4993, 0.7961, 0.7656], ["Si", 0.2351, 0.3755, 0.9327], ["Zr", 0.0394, 0.1988, 0.7884], ["O", 0.3538, 0.7951, 0.8622], ["O", 0.228, 0.3421, 0.9655], ["O", 0.4117, 0.064, 0.6703], ["O", 0.5779, 0.0309, 0.8855], ["O", 0.2889, 0.5289, 0.8571], ["O", 0.9777, 0.9553, 0.7227], ["O", 0.7732, 0.7121, 0.698], ["O", 0.5685, 0.7465, 0.962], ["Si", 0.6874, 0.4657, 0.882], ["Si", 0.9017, 0.7996, 0.9427], ["O", 0.9405, 0.7651, 0.8231], ["Si", 0.428, 0.6415, 0.7794], ["Si", 0.1037, 0.9495, 0.6519], ["O", 0.4645, 0.9948, 0.96], ["O", 0.134, 0.2779, 0.7483], ["O", 0.8007, 0.4811, 0.6767], ["O", 0.3491, 0.3532, 0.8305], ["O", 0.6966, 0.3708, 0.9619], ["O", 0.6739, 0.3143, 0.8774], ["Zr", 0.981, 0.7331, 0.7842], ["O", 0.0936, 0.4542, 0.717], ["O", 0.0822, 0.7962, 0.8722], ["O", 0.7151, 0.863, 0.7324], ["Si", 0.4967, 0.8624, 0.8826], ["O", 0.3598, 0.0707, 0.7902], ["Si", 0.6924, 0.1266, 0.7077], ["O", 0.356, 0.5378, 0.9261], ["O", 0.8808, 0.0751, 0.9034], ["O", 0.1451, 0.2547, 0.8677], ["Si", 0.6898, 0.9381, 0.6568], ["O", 0.7544, 0.3185, 0.6297], ["O", 0.0605, 0.2274, 0.6907], ["O", 0.8127, 0.2516, 0.9081], ["Si", 0.71, 0.1899, 0.8809], ["O", 0.8844, 0.87, 0.8664], ["O", 0.8459, 0.112, 0.8015], ["Si", 0.1374, 0.8061, 0.9041], ["O", 0.1696, 0.683, 0.9155], ["O", 0.5462, 0.7876, 0.6585], ["O", 0.3162, 0.787, 0.6726], ["O", 0.1982, 0.0609, 0.6764], ["O", 0.9377, 0.3533, 0.6692], ["O", 0.6853, 0.0514, 0.6774], ["O", 0.4742, 0.8041, 0.9149], ["Si", 0.9867, 0.3151, 0.698], ["Si", 0.9389, 0.4627, 0.7884], ["O", 0.3238, 0.5484, 0.673], ["Si", 0.3985, 0.6867, 0.8465], ["O", 0.825, 0.7199, 0.7534], ["O", 0.2733, 0.1313, 0.7413], ["O", 0.0285, 0.5423, 0.963], ["Si", 0.3781, 0.197, 0.6634], ["Si", 0.4383, 0.3038, 0.8497], ["O", 0.7781, 0.6803, 0.636], ["O", 0.3315, 0.176, 0.8703], ["O", 0.4441, 0.9245, 0.6274], ["Si", 0.9144, 0.9538, 0.8961], ["O", 0.1206, 0.3429, 0.8173], ["O", 0.9904, 0.5554, 0.633], ["O", 0.0855, 0.0309, 0.8989], ["Si", 0.2246, 0.3741, 0.8437], ["O", 0.8665, 0.1634, 0.9573], ["Si", 0.9307, 0.7557, 0.8571], ["O", 0.8206, 0.5967, 0.8672], ["Si", 0.3221, 0.4238, 0.6538], ["Si", 0.5648, 0.8518, 0.7349], ["O", 0.3217, 0.3082, 0.6763], ["Si", 0.2099, 0.1821, 0.8884], ["Si", 0.7672, 0.1835, 0.8174], ["O", 0.4589, 0.7419, 0.7117], ["O", 0.9715, 0.9288, 0.9635], ["Zr", 0.6467, 0.4973, 0.7585], ["O", 0.309, 0.6768, 0.9613], ["O", 0.0045, 0.3843, 0.7694], ["O", 0.804, 0.6515, 0.9609], ["O", 0.5527, 0.7734, 0.863], ["O", 0.194, 0.8244, 0.9639], ["O", 0.2003, 0.8891, 0.6361], ["O", 0.8469, 0.3521, 0.8121], ["Si", 0.67, 0.4886, 0.9487], ["O", 0.297, 0.1031, 0.9619], ["O", 0.9922, 0.8152, 0.669], ["Si", 0.162, 0.6696, 0.9496], ["O", 0.0362, 0.0059, 0.63], ["O", 0.5411, 0.3221, 0.6672], ["O", 0.818, 0.8303, 0.9187], ["O", 0.532, 0.4804, 0.9611], ["O", 0.5175, 0.2512, 0.8295], ["O", 0.1198, 0.0759, 0.7883], ["Si", 0.5157, 0.1883, 0.7986], ["Si", 0.8699, 0.4313, 0.6519], ["O", 0.8116, 0.9051, 0.6647], ["O", 0.0066, 0.7685, 0.925], ["O", 0.2777, 0.5489, 0.7628], ["O", 0.6191, 0.4514, 0.7186], ["O", 0.8538, 0.2123, 0.7182], ["O", 0.2778, 0.9486, 0.9155], ["O", 0.143, 0.8761, 0.7646], ["O", 0.0756, 0.3305, 0.9225], ["O", 0.647, 0.242, 0.7061], ["O", 0.4091, 0.6694, 0.8126], ["Si", 0.1393, 0.4294, 0.7479], ["O", 0.284, 0.2824, 0.915], ["Si", 0.8268, 0.8136, 0.726], ["Si", 0.2293, 0.0432, 0.7704], ["Si", 0.3214, 0.9839, 0.949], ["O", 0.5452, 0.4427, 0.8673], ["O", 0.6887, 0.5028, 0.9151], ["O", 0.1839, 0.3577, 0.6339], ["Zr", 0.143, 0.135, 0.7121], ["Si", 0.4423, 0.6929, 0.9398], ["O", 0.7736, 0.1705, 0.8513], ["Si", 0.3508, 0.9208, 0.6532], ["O", 0.5706, 0.3136, 0.7759], ["O", 0.0608, 0.6147, 0.7978], ["O", 0.3392, 0.1781, 0.6304], ["O", 0.591, 0.0077, 0.7298], ["O", 0.7158, 0.991, 0.6236]]}, "definitions": "The barrier for holes is the channel's valence edge less the insulator's, and that for electrons is the insulator's conduction edge less the channel's. By our own rule, the glass's valence edge passes over one filled level for every 20 anions, which in oxides usually puts it 0.2 to 0.7 eV under the highest, and with nitrogen can put it further. Its conduction edge passes over up to as many empty levels that are spread over fewer than ten atoms.", "run_times": ["r²SCAN and HSE06 on the channel's crystal (4 atoms): 11 s on 16 vCPUs (Intel Xeon).", "melt, quench and vibrations of the glass with PET-MAD, 6 runs (114 atoms): 2,374 to 2,482 s each on 4 vCPUs (AMD EPYC).", "r²SCAN relaxation of the glass in the DFT code, 6 runs (114 atoms): 124 to 277 s each on 16 vCPUs (AMD EPYC, Intel Xeon).", "levels of the glass in the DFT code, once with HSE06 and twice with dielectric-dependent PBE0, 6 runs (114 atoms): 188 to 464 s each on 16 vCPUs (AMD EPYC, Intel Xeon).", "melt and quench of the insulator on the channel with PET-MAD, 10 runs (297 atoms): 1,053 to 2,272 s each on 16 vCPUs (AMD EPYC, Intel Xeon).", "r²SCAN relaxation of the stack in the DFT code, 10 runs (387 atoms): 348 to 521 s each on 16 vCPUs (AMD EPYC)."]}